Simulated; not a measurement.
{"formula": "Ba2RhF8", "space_group": "C2/m", "property": "a calculation that gave no result", "of": {"calculation": "the phonons' Boltzmann equation", "settings": {"functional": "r2SCAN", "temperature": 300, "grain": 100}}, "method": {"name": "the phonons' Boltzmann equation, for the crystal as relaxed in r²SCAN", "program": "dft"}, "notes": ["The remaining notes are on the crystal's structure and ground state.", "r²SCAN can choose the wrong magnetic order, or give one to a crystal that really has none."], "caution": "Some of these results are doubtful; see the notes after them.", "structure": {"cell": {"a": 10.653, "b": 7.985, "c": 4.927, "beta": 109.97}, "sites": [["Ba", "4i", 0.3349, 0, 0.639], ["Rh", "2a", 0, 0, 0], ["F", "4i", 0.1084, 0, 0.7682], ["F", "4i", 0.4103, 0, 0.1931], ["F", "8j", 0.1172, 0.1687, 0.2414]], "relaxed_in": "r²SCAN", "starting_structure": "a calculated one from the Alexandria database"}, "ground_state": {"method": "r²SCAN", "program": "dft", "energy_above_hull_meV_per_atom": 52, "magnetic_order": "antiferromagnetic"}, "notes_on_the_results": {"notes": ["The conductivity isn't settled, since the fitted force constants miss the cubic forces by 32.1%, where the limit is 25%. That is a failure of the fit, which in a magnet or a metal can come of the electrons changing their state as the atoms move.", "The remaining notes are on the crystal's structure and ground state.", "Without a U, the gap in r²SCAN of a compound with moments on an open d shell can be several times too narrow.", "The ground state leaves out spin–orbit coupling, which is strong on Rh, and can change or remove the moments, and with them the order and any gap."]}, "run_times": {"this_calculation": ["Drawing of randomly displaced supercells: 2 s on 4 vCPUs (AMD EPYC).", "r²SCAN single point, 68 runs (spin-polarised): from 98 s (66 atoms, 18 k-points) to 22 min (110 atoms, 48 k-points) on 16 vCPUs (AMD EPYC), summing to 5.8 h.", "PBEsol+U single point, 4 runs (22 atoms, spin-polarised): from 10 s (16 k-points, light settings) to 20 s (30 k-points) on 4 vCPUs (AMD EPYC), summing to 61 s.", "PBEsol+U single point (22 atoms, 120 k-points, spin-polarised): 17 s on 16 vCPUs (AMD EPYC).", "PBEsol+U search for the lowest filling of the orbitals, 2 runs (22 atoms, 9 k-points, spin-polarised, light settings): 7 to 52 s each on 4 vCPUs (AMD EPYC).", "PBEsol+U relaxation (22 atoms, 30 k-points, spin-polarised, 6 steps): 14 s on 16 vCPUs (AMD EPYC).", "PBEsol+U single point with band energies, 2 runs (22 atoms, 120 k-points, spin-polarised): 20 s (bands at 27 k-points) and 31 s (bands at 73 k-points) on 16 vCPUs (AMD EPYC).", "PBEsol+U DFPT permittivity and Born charges with their ground state (22 atoms, 64 k-points, further k-points of its own for the field's response, spin-polarised): 2.7 min on 16 vCPUs (AMD EPYC).", "phono3py, harmonic phonons, after a fit of force constants to given forces (11 atoms, 770 q-points): 2.0 min on 16 vCPUs (AMD EPYC).", "Together these used 94 vCPU-hours."]}}